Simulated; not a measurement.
{"formula": "Tl2Pu2HfSe6", "space_group": "C2/m", "property": "orbital make-up of the electronic states", "method": {"name": "r²SCAN+rVV10, with Löwdin's projections of the states", "program": "our DFT code", "known_error": "In our tests on 61 crystals, our DFT code and VASP agreed within 0.05 eV on a centre and 1 point on a share nine times in ten, but another choice of orbitals often changes a share by 10 to 60% of itself, and typically moves a centre by 0.1 eV, or by 0.3 for an early metal's d and 0.7 for a metal's p."}, "notes": ["Our DFT code projects the states on free atoms' orbitals, made orthogonal by Löwdin's method, and our own script averages over energy, so counts and shares are approximate.", "A shell's centre is the mean energy of the middle 80% of its filled states, over all its element's atoms, and its marks are the means around their 10% and 90% points. Its count includes its share of the bonds, so a formally empty shell has one too.", "Energies are from the valence-band top, and states are counted down to −12 eV, or −17 for Tl 6s, Tl 6p, Pu 6d, Hf 5d and Se 4p. A shell may have gaps between its marks, so its centre is a mean and needn't be a level. Weight in a distant band can pull a mark far out, and the centre too.", "In reality the 5f states of Pu are much changed by spin–orbit coupling and by correlation, which are left out, so their figures are only a rough guide.", "The shares of the highest filled and the lowest empty state are means over any states that are degenerate with them. Those within 0.3 eV can differ, since a flatter band nearby can outweigh that state.", "The rest of the states lies in shells that aren't named, such as most elements' outer s, or in no orbital, as between the atoms. Most metals' empty p shells aren't projected on, so their neighbours' counts and shares take in part of that weight.", "The d shell of Pu is wide enough to take in part of the neighbours' states, so its weight in the filled states can be too high.", "These states are calculated without spin–orbit coupling, which would split Hf 5d, Se 4p and Tl 6p.", "The remaining notes are on the crystal's structure and ground state.", "A partly filled 5f shell has several states in r²SCAN, and a calculation can end in one that is up to 0.1 eV per atom above the lowest, with another gap and another ranking of the magnetic orders.", "r²SCAN puts the filled 5f levels of plutonium too high and the empty ones too low, so the real gap may be much wider than r²SCAN's.", "r²SCAN+rVV10 can choose the wrong magnetic order, or give one to a crystal that really has none."], "caution": "The crystal's structure or ground state is in some doubt; see the notes after the results.", "values": {"filled_shells": {"Tl 6s": {"electrons_per_atom": 1.9, "centre_eV": -5.0, "lower_mark_eV": -6.4, "upper_mark_eV": -1.6}, "Tl 6p": {"electrons_per_atom": 0.9, "centre_eV": null, "lower_mark_eV": null, "upper_mark_eV": -2.0}, "Pu 6d": {"electrons_per_atom": 2.0, "centre_eV": null, "lower_mark_eV": null, "upper_mark_eV": -1.9}, "Pu 5f": {"electrons_per_atom": 5.3, "centre_eV": -0.87, "lower_mark_eV": -2.1, "upper_mark_eV": -0.3}, "Hf 5d": {"electrons_per_atom": 2.6, "centre_eV": null, "lower_mark_eV": null, "upper_mark_eV": -1.9}, "Se 4p": {"electrons_per_atom": 4.5, "centre_eV": -2.83, "lower_mark_eV": -4.5, "upper_mark_eV": -1.5}}, "shares_within_0.3_eV_of_the_valence_band_top_percent": {"Pu 5f": 88, "Se 4p": 9, "Pu 6d": 1, "Hf 5d": 1, "the rest": 1}, "shares_within_0.3_eV_of_the_conduction_band_bottom_percent": {"Pu 5f": 87, "Se 4p": 4, "Hf 5d": 3, "Pu 6d": 2, "Tl 6p": 1, "the rest": 1}, "shares_of_the_highest_filled_state_percent": {"Se 4p": 50, "Pu 5f": 46, "Pu 6d": 2, "Tl 6s": 1, "the rest": 1}, "shares_of_the_lowest_empty_state_percent": {"Pu 5f": 91, "Tl 6p": 5, "Se 4p": 1, "Hf 5d": 1, "the rest": 1}, "other_spins_edge_below_the_valence_band_top_eV": 0.61, "other_spins_edge_above_the_conduction_band_bottom_eV": 0.71, "top_and_bottom_have_opposite_spins": false}, "structure": {"cell": {"a": 7.175, "b": 12.236, "c": 7.987, "beta": 107.83}, "sites": [["Tl", "4g", 0, 0.1714, 0], ["Pu", "4h", 0, 0.3328, 0.5], ["Hf", "2c", 0, 0, 0.5], ["Se", "4i", 0.2378, 0, 0.2956], ["Se", "8j", 0.2265, 0.1544, 0.7037]], "relaxed_in": "r²SCAN+rVV10", "starting_structure": "a calculated one from the Alexandria database"}, "ground_state": {"method": "r²SCAN+rVV10", "program": "our DFT code", "energy_above_hull_meV_per_atom": 28, "magnetic_order": "ferromagnetic", "kind_of_order_is_decided_in_this_method": false}, "notes_on_the_results": {"notes": ["Part of Tl 6p lies far down, among the s bands, which pull its lower mark down to −12.9 eV, and can pull its centre too, which comes out at −4.74 eV, so neither is given as a value.", "Part of Pu 6d lies far down, among the s bands, which pull its lower mark down to −13.0 eV, and can pull its centre too, which comes out at −4.83 eV, so neither is given as a value.", "Part of Hf 5d lies far down, among the s bands, which pull its lower mark down to −10.3 eV, and can pull its centre too, which comes out at −3.69 eV, so neither is given as a value.", "The remaining notes are on the crystal's structure and ground state.", "The ground state's moments on plutonium are the spins alone, without the orbital moments that spin–orbit coupling brings. The real moments on plutonium, and their order, may be quite different, or they may vanish.", "The magnetic order is undecided, since the lowest states are too close to rank with confidence."]}, "run_times": {"this_property": ["Our DFT code, r²SCAN+rVV10 single point with density of states (11 atoms, 100 k-points, 800-point k-mesh for the density of states, spin-polarised): 4.1 min on 16 vCPUs (Intel Xeon)."]}}